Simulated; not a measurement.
{"formula": "CoAgSn4", "space_group": "C2/c", "property": "relaxed structure and formation energy", "method": {"name": "r²SCAN", "program": "dft", "known_error": "On magnetic metals in our tests, it missed measured formation enthalpies by 0.08 eV per atom and volumes by 2% on average. Its competing phases and elements may have used any of our builds. Put on one zero, their energies agreed within 0.13 meV per atom in nine of ten, but about one magnetic run in fifty ended in another state."}, "notes": ["The values with spin–orbit coupling rest on a further run, with no atom moved and the spins started along c. All the others leave it out.", "The hull is built from a list of measured and predicted phases of these elements, in the same method. Most of those were relaxed by a learned potential and then loosely by DFT, which in a few left the potential's cell as it was.", "In our tests the cohesive energies of 22 transition metals missed by 0.4 eV per atom on average, and a compound carries its elements' errors in proportion.", "The states at the Fermi level are averaged over about 0.1 eV.", "A label such as Sn1 counts that element's sites, in the structure's order.", "The formation energy is relative to ferromagnetic fcc Co (lower in r²SCAN than its usual form), fcc Ag and grey Sn.", "Our list of phases has no other structure of this formula, so none was compared.", "r²SCAN puts the magnetic metals Cr, Fe and Co too low in energy beside many of their compounds, so one that has been made can seem unstable, most of all where that element is among its competing phases. In our tests, the formation energies of CoSb, Co₂P, Zr₂Co, HfCo₂, FeGe, FeSi and Cr₃Si lay about 0.1 to 0.2 eV per atom above measured ones, but those of Pt's alloys with Cr or Fe (CrPt₃, FePt, FePt₃ and Fe₃Pt) lay about as far below. r²SCAN puts grey tin, the reference for Sn, about 0.1 eV per atom too far below white tin, the metal (against the real difference in Mehl et al., arXiv:2010.07168). So a metal's formation energy can be about 0.1 eV too high for each Sn atom, as our fit to measured intermetallics also finds, with a wide scatter. That changes its energy above the hull only where elemental Sn is a competing phase.", "r²SCAN can give a metal moments that are too large, or that the real one lacks, and can choose the wrong order."], "caution": "Some of these results are doubtful; see the notes after them.", "values": {"formation_energy_eV_per_atom": 0.149, "energy_above_hull_meV_per_atom": 149, "cohesive_energy_eV_per_atom": 3.29, "band_gap_eV": 0.0, "states_at_fermi_level_per_eV_per_atom": 0.46, "unenhanced_sommerfeld_coefficient_mJ_per_K2_per_mol_of_atoms": 1.08, "density_g_per_cm3": 7.62, "volume_Å3_per_atom": 23.31, "magnetic_order": "ferromagnetic", "kind_of_order_is_decided_in_this_method": false, "net_moment_μB_per_formula_unit": 0.78, "formation_energy_with_spin_orbit_eV_per_atom": 0.152, "band_gap_with_spin_orbit_eV": 0.0, "states_at_fermi_level_with_spin_orbit_per_eV_per_atom": 0.46, "dimensions_of_bonding": 3, "is_polar": false, "nearest_neighbours_Å": {"Co–Sn": 2.62, "Ag–Sn": 2.84}, "neighbours": {"Co": "8 Sn at 2.62 to 2.81 Å and 2 Co at 2.76 Å", "Ag": "6 Sn (4 at 2.84 and 2 at 2.90 Å)", "Sn1": "2 Co at 2.63 and 2.81 Å, 2 Ag at 2.84 and 2.90 Å and 6 Sn at 3.19 to 3.40 Å", "Sn2": "2 Co at 2.62 and 2.71 Å, 1 Ag at 2.84 Å and 7 Sn at 3.15 to 3.32 Å"}, "shortest_distances_of_other_pairs_Å": {"Ag–Ag": 3.75}, "lowest_mixture_of_other_formulas": [{"formula": "Sn", "share_of_atoms": 0.667}, {"formula": "Ag", "share_of_atoms": 0.167}, {"formula": "Co", "share_of_atoms": 0.167}], "energy_above_that_mixture_meV_per_atom": 149}, "structure": {"cell": {"a": 8.674, "b": 14.948, "c": 5.485, "beta": 128.13}, "sites": [["Co", "4e", 0, -0.0105, 0.25], ["Ag", "4e", 0, 0.3019, 0.25], ["Sn", "8f", 0.1335, 0.1447, 0.6188], ["Sn", "8f", 0.1912, 0.4409, 0.6961]], "relaxed_in": "r²SCAN", "before_relaxation": {"source": "a calculated one from the Alexandria database", "space_group": "C2/c", "cell": {"a": 8.593, "b": 12.594, "c": 5.68, "beta": 117}, "sites": [["Co", "4e", 0, 0.0019, 0.25], ["Ag", "4e", 0, 0.3572, 0.25], ["Sn", "8f", 0.1203, 0.1676, 0.5906], ["Sn", "8f", 0.212, 0.4328, 0.8112]]}}, "notes_on_the_results": {"notes": ["DFT reaches this structure both by itself and after a learned potential has taken the relaxation's first steps. No distortion of lower symmetry was looked for, except any that an order of spins or orbitals brings, so the crystal may be unstable against one.", "The crystal's relaxation moved far from the starting structure.", "The magnetic order is undecided, since the lowest states are too close to rank with confidence."]}, "run_times": {"relaxation_and_ground_state": ["The learned potential PET-OMat, first guess at the structure, which DFT may not use (12 atoms): 14 s on 4 vCPUs (AMD EPYC).", "r²SCAN single point, 3 runs (12 atoms): from 12 s (128 k-points, light settings) to 14 s (36 k-points, spin-polarised) on 4 vCPUs (AMD EPYC), summing to 40 s.", "r²SCAN single point, 17 runs (spin-polarised): from 12 s (12 atoms, 128 k-points, light settings) to 71 s (24 atoms, 160 k-points) on 16 vCPUs, summing to 9.6 min.", "r²SCAN relaxation, 5 runs (12 atoms, spin-polarised): from 21 s (144 k-points, 5 steps) to 79 s (175 k-points, 12 steps) on 16 vCPUs, summing to 3.6 min.", "r²SCAN single point, 2 runs (spin-polarised, light settings): 36 s (12 atoms, 128 k-points) and 49 s (24 atoms, 64 k-points) on 16 vCPUs (Intel Xeon).", "r²SCAN single point with band energies (12 atoms, 320 k-points, bands at 249 k-points, spin-polarised): 2.1 min on 16 vCPUs (Intel Xeon).", "r²SCAN single point with density of states (12 atoms, 72 k-points, 576-point k-mesh for the density of states, spin-polarised): 38 s on 16 vCPUs (Intel Xeon).", "r²SCAN+SOC single point with density of states (12 atoms, 72 k-points, 576-point k-mesh for the density of states): 71 s on 16 vCPUs (AMD EPYC).", "Together these used 5.0 vCPU-hours."]}}